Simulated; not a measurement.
{"formula": "KLiInAs2", "space_group": "C2/m", "property": "electric field gradients and quadrupole couplings", "method": {"name": "r²SCAN+rVV10", "program": "dft", "known_error": "In our tests on 74 crystals, 83 quadrupole couplings of various elements lay typically 10% from the measured ones, and within 25% four times in five, though small ones can be far off."}, "notes": ["The gradients are for atoms at rest. Vzz is the tensor's principal value of largest size. A coupling is the size of eQVzz/h, for the isotope's tabulated quadrupole moment Q (Stone, IAEA, INDC(NDS)-0833, 2021). A site's number counts its element's sites in the structure's order.", "Spin–orbit coupling is left out, which can move the gradients at and beside In. In our tests it moved some heavy elements' by next to nothing, and Bi's in Bi₂Se₃ by over half."], "caution": "Some of these results are doubtful; see the notes after them.", "structure": {"cell": {"a": 13.698, "b": 4.539, "c": 8.642, "beta": 112.3}, "sites": [["K", "4i", 0.2062, 0, 0.1521], ["Li", "4i", 0.3495, 0, 0.5666], ["In", "4i", 0.0127, 0, 0.7025], ["As", "4i", 0.1598, 0, 0.5778], ["As", "4i", 0.4553, 0, 0.1021]], "relaxed_in": "r²SCAN+rVV10", "starting_structure": "a calculated one from the Alexandria database"}, "values": {"sites": {"K": {"Vzz_1e21_V_per_m2": 2.13, "asymmetry": 0.31, "isotope": "39K", "quadrupole_coupling_size_MHz": 3.1, "highest_NQR_line_MHz": 1.58}, "Li": {"Vzz_1e21_V_per_m2": -0.119, "asymmetry": 0.54, "isotope": "7Li", "quadrupole_coupling_size_MHz": 0.115, "highest_NQR_line_MHz": 0.06}, "In": {"Vzz_1e21_V_per_m2": -6.75, "asymmetry": 0.62, "isotope": "115In", "quadrupole_coupling_size_MHz": 126, "highest_NQR_line_MHz": 20.3}, "As1": {"Vzz_1e21_V_per_m2": -18.6, "asymmetry": 0.6, "Vzz_axis": "along b", "isotope": "75As", "quadrupole_coupling_size_MHz": 140, "highest_NQR_line_MHz": 73.8}, "As2": {"Vzz_1e21_V_per_m2": 20.2, "asymmetry": 0.96, "Vzz_axis": "towards a neighbouring As", "isotope": "75As", "quadrupole_coupling_size_MHz": 152, "highest_NQR_line_MHz": 87.0}}}, "ground_state": {"method": "r²SCAN+rVV10", "program": "dft", "energy_above_hull_meV_per_atom": 39, "magnetic_order": "none"}, "notes_on_the_results": {"notes": ["By Löwdin's projections, As1's p orbital along the axis of Vzz holds 1.67 electrons, and the two across it 1.30 each on average; As2's p orbital along the axis of Vzz holds 0.99 electrons, and the two across it 1.42 each on average. These counts move charge from anions to cations, so they compare only between sites with like neighbours, and to about 0.03 electron. In our tests such counts followed large changes of a gradient, but not always those of about 10%.", "Where the asymmetry is near 1, Vzz's sign and axis say little.", "The remaining notes are on the crystal's structure and ground state.", "In r²SCAN+rVV10, a gap as narrow as this crystal's is often half the real one, or less."]}, "run_times": {"this_property": ["r²SCAN+rVV10 single point with electric field gradients (10 atoms, 200 k-points): 6 s on 16 vCPUs (AMD EPYC).", "r²SCAN+rVV10 single point (10 atoms, 200 k-points): 16 s on 16 vCPUs (Intel Xeon).", "Together these used 5.9 vCPU-minutes."]}}